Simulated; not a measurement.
{"formula": "Fe2GeO4", "space_group": "I4_1/a", "property": "the gap and the moments in a hybrid functional", "method": {"name": "a hybrid functional, starting from the crystal as relaxed in r²SCAN+U (U = 2.5 eV on Fe)", "program": "dft", "settings": {"hybrid": "PBE0"}, "run_in": "PBE0", "as_run": ["The DFT code calculated the crystal as relaxed in r²SCAN+U, with no atom moved and in its magnetic order, in PBE0, which has 25% exact exchange at every range, with the rest of exchange and correlation from PBE."], "in_general": "Bands and any moments are made self-consistent in the hybrid from the ground state's magnetic order, with atoms held and without spin–orbit coupling. The less a crystal screens, the more exact exchange it needs. In our tests against 125 nonmagnetic solids' measured gaps, HSE06 was mostly nearer where PBE0 gave under 5 eV, which averaged 0.5 too wide. PBE0 was nearer above. Beyond 6.5 eV both fell short. The DFT code gives the levels and the moments, and our own scripts find the band edges among them."}, "notes": ["The DFT code calculated the crystal as relaxed in r²SCAN+U, with no atom moved and in its magnetic order, in PBE0, which has 25% exact exchange at every range, with the rest of exchange and correlation from PBE."], "structure": {"origin_choice": 2, "cell": {"a": 5.953, "c": 8.469}, "sites": [["Fe", "8c", 0, 0, 0], ["Ge", "4b", 0, 0.25, 0.625], ["O", "16f", 0.0054, 0.0062, 0.7463]], "relaxed_in": "r²SCAN+U (U = 2.5 eV on Fe)", "starting_structure": "a measured one from the Crystallography Open Database"}, "values": {"band_gap_by_PBE0_in_eV": 2.89}, "notes_on_the_results": {"notes": ["Band gap (PBE0): 2.89 eV, indirect. The least direct gap is 2.91 eV. That is in the zone of the magnetic cell, which is twice as large as the crystal's primitive cell and folds its bands. r²SCAN+U's own gap is 1.65 eV, and direct.", "Moments in PBE0: Fe 3.48 (3.47 before) μB, with a net moment of 0.00 μB per formula unit."]}, "run_times": {"this_calculation": ["PBE0 single point with band energies (28 atoms, 30 k-points, bands at 5 k-points, spin-polarised): 2.3 min on 16 vCPUs (AMD EPYC)."]}}